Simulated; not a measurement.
{"formula": "La4Ag3Au", "space_group": "Pmm2", "property": "orbital make-up of the electronic states", "method": {"name": "r²SCAN, with Löwdin's projections of the states", "program": "our DFT code", "known_error": "In our tests on 61 crystals, our DFT code and VASP agreed within 0.05 eV on a centre and 1 point on a share nine times in ten, but another choice of orbitals often changes a share by 10 to 60% of itself, and typically moves a centre by 0.1 eV, or by 0.3 for an early metal's d and 0.7 for a metal's p."}, "notes": ["Our DFT code projects the states on free atoms' orbitals, made orthogonal by Löwdin's method, and our own script averages over energy, so counts and shares are approximate.", "A shell's centre is the mean energy of the middle 80% of its filled states, over all its element's atoms, and its marks are the means around their 10% and 90% points. Its count includes its share of the bonds, so a formally empty shell has one too.", "Energies are from the Fermi level, and states are counted down to −12 eV, or −17 for La 5d. A shell may have gaps between its marks, so its centre is a mean and needn't be a level. Weight in a distant band can pull a mark far out, and the centre too.", "Densities of states are of both spins, and are converged to about 5%, except beside narrow peaks and in dips. Those at the Fermi level are averaged over about 0.1 eV, so beside a steep edge they take in its tail.", "The rest of the states lies in shells that aren't named, such as most elements' outer s, or in no orbital, as between the atoms. Most metals' empty p shells aren't projected on, so their neighbours' counts and shares take in part of that weight.", "The d shell of La is wide enough to take in part of the neighbours' states, so its weight in the filled states and at the Fermi level can be too high.", "The f shell of La is empty in the free atom, so its count is mixed in from other states, and its weight in the filled states and at the Fermi level depends much on the projection.", "These states are calculated without spin–orbit coupling, which would split Au 5d."], "caution": "The crystal's structure or ground state is in some doubt; see the notes after the results.", "structure": {"cell": {"a": 4.006, "b": 4.901, "c": 11.605}, "sites": [["La", "1a", 0, 0, 0], ["La", "1b", 0, 0.5, 0.2687], ["La", "1c", 0.5, 0, 0.4984], ["La", "1d", 0.5, 0.5, 0.7773], ["Ag", "1a", 0, 0, 0.7147], ["Ag", "1b", 0, 0.5, 0.5591], ["Ag", "1c", 0.5, 0, 0.2162], ["Au", "1d", 0.5, 0.5, 0.0536]], "relaxed_in": "r²SCAN", "starting_structure": "a calculated one from the Alexandria database"}, "values": {"filled_shells": {"La 5d": {"electrons_per_atom": 2.2, "centre_eV": -1.72, "lower_mark_eV": -5.2, "upper_mark_eV": -0.2}, "La 4f": {"electrons_per_atom": 0.1, "centre_eV": -1.78, "lower_mark_eV": -5.4, "upper_mark_eV": -0.1}, "Ag 4d": {"electrons_per_atom": 9.7, "centre_eV": -5.27, "lower_mark_eV": -5.7, "upper_mark_eV": -4.7}, "Au 5d": {"electrons_per_atom": 9.5, "centre_eV": -4.98, "lower_mark_eV": -5.6, "upper_mark_eV": -4.5}}, "states_at_the_fermi_level_per_eV_per_atom": 0.7, "mean_states_per_eV_per_atom_in_ranges_from_the_fermi_level": {"−1.5 to 0 eV": 0.64, "−0.3 to 0 eV": 0.88, "0 to 0.3 eV": 0.9, "0 to 1.5 eV": 1.32}, "shares_at_the_fermi_level_percent": {"La 5d": 71, "La 4f": 7, "Ag 4d": 2, "Au 5d": 1, "the rest": 18}, "states_at_the_fermi_level_per_eV_per_atom_of_its_element": {"La 5d": 1.0, "La 4f": 0.1, "Ag 4d": 0.038, "Au 5d": 0.048}}, "ground_state": {"method": "r²SCAN", "program": "our DFT code", "energy_above_hull_meV_per_atom": 9, "magnetic_order": "none"}, "notes_on_the_results": {"notes": ["Within 1.5 eV of the Fermi level the density of states, per eV and atom and averaged over about 0.1 eV, is highest (1.93) at +0.90 eV. Within 1.5 eV of the Fermi level it is lowest (0.17) at the lower end of that range.", "The remaining notes are on the crystal's structure and ground state.", "Another structure of this formula, one from OQMD in space group Pm, lies 9 meV per atom below the crystal."]}, "run_times": {"this_property": ["Our DFT code, r²SCAN single point with density of states (8 atoms, 189 k-points, 1,344-point k-mesh for the density of states): 51 s on 16 vCPUs (AMD EPYC)."]}}